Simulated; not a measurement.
{"formula": "LaNbSi", "space_group": "P4/nmm", "property": "plasma frequency and Fermi velocity", "method": {"name": "r²SCAN", "program": "The DFT code and BoltzTraP2 26.3.1", "known_error": "In our tests on 28 metals, its plasma frequencies missed the measured ones by 13% in the median and were mostly too high, most of all in the magnets Fe and FeSn, at 1.7 and 2.6 times the measured."}, "notes": ["BoltzTraP2 interpolated the bands from 4186 irreducible k-points. The sums over the Fermi surface are at 300 K, without spin–orbit coupling, averaged over magnetic domains. The plasma frequency is Drude's, unscreened. All electrons are taken to have one mean free path λ, which isn't calculated. Correlations that make electrons heavier are left out.", "These are the figures of the magnetic order that is given, and can change much with that order."], "caution": "The crystal's structure or ground state is in some doubt; see the notes after the results.", "values": {"plasma_frequency_eV": 2.76, "rms_fermi_velocity_1e5_m_per_s": 3.78, "resistivity_times_mean_free_path_1e-16_ohm_m2": 27.1, "lowest_plasma_frequency_eV": 1.75, "highest_plasma_frequency_eV": 3.14, "resistivity_times_mean_free_path_along_best_axis_1e-16_ohm_m2": 21.3, "resistivity_times_mean_free_path_along_worst_axis_1e-16_ohm_m2": 59.3}, "structure": {"origin_choice": 2, "cell": {"a": 4.078, "c": 8.441}, "sites": [["La", "2c", 0.25, 0.25, 0.3502], ["Nb", "2a", 0.75, 0.25, 0], ["Si", "2c", 0.25, 0.25, 0.7894]], "relaxed_in": "r²SCAN", "starting_structure": "a calculated one from the Alexandria database"}, "ground_state": {"method": "r²SCAN", "program": "dft", "energy_above_hull_meV_per_atom": 25, "magnetic_order": "antiferromagnetic"}, "notes_on_the_results": {"notes": ["The plasma frequency is 3.14 eV in the ab plane and 1.75 along c, with a root mean square of 2.76. On their own k-mesh, these sums have 0.48 states per eV and atom at the Fermi level.", "The resistivity times λ is 21.3 × 10⁻¹⁶ Ω m² in the ab plane and 59.3 along c, with a harmonic mean of 27.1.", "The remaining notes are on the crystal's structure and ground state.", "Each spin is spread over several atoms or lies between them. The spin density's absolute value adds up to 0.59 μB per formula unit, and the moments within atomic spheres, without their signs, to 0.13. The state that counts as parallel spins has a net moment of 0.59 μB per formula unit. DFT often gives a metal weak moments that the real one lacks, so this one's may not be real.", "In its magnetic order, a distortion strains the crystal by up to 0.6% and shifts atoms by up to 0.02 Å, which is averaged out in the structure that is given."]}, "run_times": {"this_property": ["r²SCAN single point with band energies, 2 runs (12 atoms, 288 k-points, spin-polarised): 1.8 min (bands at 80 k-points) and 2.2 min (bands at 215 k-points) on 4 vCPUs (Intel Xeon).", "r²SCAN single point with band energies, 13 runs (12 atoms, 288 k-points, spin-polarised): from 45 s (bands at 698 k-points) to 4.5 min (bands at 765 k-points) on 16 vCPUs, summing to 19 min.", "BoltzTraP2, band interpolation and Boltzmann transport, 4 runs (12 atoms, 16 bands): from 4 s (215 irreducible k-points) to 20 s (1,530 irreducible k-points) on 4 vCPUs, summing to 34 s.", "BoltzTraP2, band interpolation and Boltzmann transport (12 atoms, 16 bands, 4,186 irreducible k-points): 54 s on 32 vCPUs (AMD EPYC).", "Together these used 6.0 vCPU-hours."]}}